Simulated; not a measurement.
{"formula": "CoRhZnSn", "space_group": "F-43m", "property": "optical response and colour of a metal", "method": {"name": "r²SCAN", "program": "dft", "known_error": "In our tests on 21 metals, its reflectance near 633 nm missed the measured one by 4 percentage points in the median, but by 19 to 28 in copper, TiN and AuAl₂, and in an earlier test by 38 in VN."}, "notes": ["The spectrum is that of independent particles, without local fields or spin–orbit coupling. The free electrons' damping isn't calculated, but taken as 0.1 eV. The transitions between bands are smeared by 0.1 eV, and their lifetimes, which would smooth peaks and dips, are left out.", "A reflectance is a flat surface's at normal incidence, and the colour is that of its mirror reflection in daylight. They and ε are means over polarisations. The film is free-standing and has that mean ε, and the sunlight is AM1.5G. The sphere is far smaller than the wavelength, and a value for a range is a mean over photon energy.", "These are the figures of the magnetic order that is given, and can change much with that order. The plasma energy and colour can be far off if the moments are false. Its magnetic order, with its orbitals, has less symmetry than the structure, and so adds to any difference between polarisations. Domains, or warmth, would average that part out.", "The lowest plasmon is taken as the first energy at which ε₁ rises through zero with an ε₂ under 2, or under 5 if that zero is sharp. The strongest peak of energy loss can lie far higher. Over 8 eV ε₁ often grazes zero, so the plasmon can be many eV wide, and another zero could have counted. Its energy hasn't been tested against measurement.", "The remaining notes are on the crystal's structure and ground state.", "r²SCAN puts the magnetic metals Cr, Fe and Co too low in energy beside many of their compounds, so one that has been made can seem unstable, most of all where that element is among its competing phases.", "r²SCAN can give a metal moments that are too large, or that the real one lacks, and can choose the wrong order."], "values": {"unscreened_plasma_energy_of_free_electrons_eV": 4.78, "polarisation_of_plasmon_and_onset": "in the direction in which the crystal conducts best", "lowest_plasmon_eV": 18.29, "interband_onset_eV": null, "reflectance_percent": {"450 nm": 45, "550 nm": 54, "633 nm": 56, "650 nm": 57}, "permittivity_at_633_nm": {"ε1": -4.2, "ε2": 17}, "interband_ε2": {"0.5 eV": 18, "0.75 eV": 15, "1 eV": 18, "1.25 eV": 23, "1.5 eV": 29, "2 eV": 17, "3 eV": 7.1, "5 eV": 9.6}, "plasmonic_quality_−ε1/ε2_at_633_nm": 0.24, "colour_CIELAB": {"L*": 78, "a*": -1, "b*": 9, "C*": 9}, "sunlight_absorbed_by_an_opaque_piece_percent": 44, "daylight_through_a_10_nm_film_percent": 30, "width_of_hyperbolic_range_eV": null, "absorption_of_a_small_sphere_in_water_um2_per_um3": {"400 to 700 nm": 22, "700 to 1350 nm": 5.4}, "mean_interband_ε2_from_800_to_2500_nm": 20}, "structure": {"cell": {"a": 6.13}, "sites": [["Co", "4a", 0, 0, 0], ["Rh", "4b", 0.5, 0.5, 0.5], ["Zn", "4c", 0.25, 0.25, 0.25], ["Sn", "4d", 0.75, 0.75, 0.75]], "relaxed_in": "r²SCAN", "starting_structure": "a calculated one from the Open Quantum Materials Database"}, "ground_state": {"method": "r²SCAN", "program": "dft", "energy_above_hull_meV_per_atom": 93, "magnetic_order": "antiferromagnetic"}, "notes_on_the_results": {"notes": ["The free electrons' plasma energy is 4.78 eV (5.1 along a, 5.1 along b and 4.0 along c). The plasmon is given for light polarised in the direction in which the crystal conducts best. That polarisation's ε₁ first rises through zero at 1.16 eV, but with an ε₂ of 20 that is too damped to count as a plasmon. The lowest zero that is sharp, or has little loss, is the plasmon at 18.29 eV.", "Up to 8 eV, the mean ε₂ of the transitions between bands has local peaks of 30 at 1.6 eV, 9.8 at 5.1 eV and 13 at 6.6 eV. For light polarised in the direction in which the crystal conducts best, the ε₂ of the transitions between bands is already over 1 at 0.3 eV, the lowest energy that is looked at, so no onset is given. A clear window, in which it stays under 1 just above the plasmon, is looked for only where the plasmon lies under 5 eV.", "At 633 nm, by axis, ε is −9.8 + 20i along c, −1.3 + 15i along b and −1.3 + 15i along a. Depending on the polarisation, the reflectance runs from 51 to 65%, a contrast of 14 points.", "Between 0.5 and 5 eV, a small sphere of it in water absorbs with its most prominent peak at 2.88 eV, where its cross-section for each volume is 36 μm² per μm³ and ε is −1.4 + 6.8i for the polarisation that absorbs most. The sphere's plasmon needs ε₁ near −3.5 and a small ε₂.", "From 0.83 eV to 1.16 eV, ε₁ is negative for one polarisation and positive for another, and that is the widest of several such stretches. But to count as hyperbolic it has to be larger in size than ε₂ in both, and no such range is 0.05 eV wide. Within that stretch it comes nearest at 0.94 eV, where ε is −8.0 + 21i along a and 8.2 + 20i along c.", "The order of its spins splits polarisations that the structure makes alike, so its contrast between polarisations and any hyperbolic range may owe something to that order, and aren't given as values."]}, "run_times": {"this_property": ["r²SCAN single point with independent-particle optics (8 atoms, 768 k-points, 384-point k-mesh for the optics, 118 bands, k·p interpolation between the k-points, spin-polarised): 3.0 min on 4 vCPUs (AMD EPYC)."]}}